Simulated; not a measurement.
{"formula": "CrPd12Al3", "space_group": "P4/mmm", "property": "orbital make-up of the electronic states", "method": {"name": "r²SCAN, with Löwdin's projections of the states", "program": "our DFT code", "known_error": "In our tests on 61 crystals, our DFT code and VASP agreed within 0.05 eV on a centre and 1 point on a share nine times in ten, but another choice of orbitals often changes a share by 10 to 60% of itself, and typically moves a centre by 0.1 eV, or by 0.3 for an early metal's d and 0.7 for a metal's p."}, "notes": ["Our DFT code projects the states on free atoms' orbitals, made orthogonal by Löwdin's method, and our own script averages over energy, so counts and shares are approximate.", "A shell's centre is the mean energy of the middle 80% of its filled states, over all its element's atoms, and its marks are the means around their 10% and 90% points. Its count includes its share of the bonds, so a formally empty shell has one too.", "Energies are from the Fermi level, and states are counted down to −12 eV, or −17 for Cr 3d and Al 3p. A shell may have gaps between its marks, so its centre is a mean and needn't be a level. Weight in a distant band can pull a mark far out, and the centre too.", "Densities of states are of both spins, and are converged to about 5%, except beside narrow peaks and in dips. Those at the Fermi level are averaged over about 0.1 eV, so beside a steep edge they take in its tail.", "The rest of the states lies in shells that aren't named, such as most elements' outer s, or in no orbital, as between the atoms. Most metals' empty p shells aren't projected on, so their neighbours' counts and shares take in part of that weight.", "The remaining notes are on the crystal's structure and ground state.", "r²SCAN puts the magnetic metals Cr, Fe and Co too low in energy beside many of their compounds, so one that has been made can seem unstable, most of all where that element is among its competing phases.", "r²SCAN can give a metal moments that are too large, or that the real one lacks, and can choose the wrong order."], "values": {"filled_shells": {"Cr 3d": {"electrons_per_atom": 4.8, "centre_eV": -1.85, "lower_mark_eV": -4.3, "upper_mark_eV": -0.3}, "Pd 4d": {"electrons_per_atom": 9.3, "centre_eV": -2.85, "lower_mark_eV": -4.8, "upper_mark_eV": -0.8}, "Al 3p": {"electrons_per_atom": 1.9, "centre_eV": -3.93, "lower_mark_eV": -5.9, "upper_mark_eV": -1.3}}, "states_at_the_fermi_level_per_eV_per_atom": 0.73, "mean_states_per_eV_per_atom_in_ranges_from_the_fermi_level": {"−1.5 to 0 eV": 1.18, "−0.3 to 0 eV": 1.05, "0 to 0.3 eV": 0.57, "0 to 1.5 eV": 0.3}, "shares_at_the_fermi_level_percent": {"Pd 4d": 76, "Cr 3d": 8, "Al 3p": 3, "the rest": 12}, "states_at_the_fermi_level_per_eV_per_atom_of_its_element": {"Cr 3d": 0.95, "Pd 4d": 0.74, "Al 3p": 0.13}}, "structure": {"cell": {"a": 3.884, "c": 15.448}, "sites": [["Cr", "1a", 0, 0, 0], ["Pd", "1c", 0.5, 0.5, 0], ["Pd", "1d", 0.5, 0.5, 0.5], ["Pd", "2h", 0.5, 0.5, 0.2502], ["Pd", "4i", 0, 0.5, 0.1266], ["Pd", "4i", 0, 0.5, 0.3752], ["Al", "1b", 0, 0, 0.5], ["Al", "2g", 0, 0, 0.2529]], "relaxed_in": "r²SCAN", "starting_structure": "a calculated one from the Alexandria database"}, "ground_state": {"method": "r²SCAN", "program": "our DFT code", "energy_above_hull_meV_per_atom": 36, "magnetic_order": "antiferromagnetic"}, "notes_on_the_results": {"notes": ["Within 1.5 eV of the Fermi level the density of states, per eV and atom and averaged over about 0.1 eV, is highest (1.76) at the lower end of that range. Within 1.5 eV of the Fermi level it is lowest (0.18) at +1.15 eV."]}, "run_times": {"this_property": ["Our DFT code, r²SCAN single point with density of states (32 atoms, 7×7×7 k-mesh, 12×12×12 k-mesh for the density of states, spin-polarised): 12 min on 16 vCPUs (Intel Xeon)."]}}